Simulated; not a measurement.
{"case": "S in place of C at the interface of TiC(111) on 4H-SiC(0001)", "method": "The results below are calculated by density functional theory, and not measured. Each follows the name of its functional. The learned potential PET-MAD relaxed 82 starting structures. From its lowest and displacements of the best, r²SCAN in our DFT code (PAW, 500 eV, Gaussian smearing of 0.1 eV) relaxed 11 to 0.02 eV/Å on a shifted 4×4 k-mesh, and gave the listed sites' values on 8×8. The slab has a dipole correction. Its two ends are held, at the distance that PET-MAD's relaxation or else the clean cell gave, unless r²SCAN's stress across it was over 0.3 GPa and so reset that. HSE06, also in our DFT code, ran on the whole cell at r²SCAN's structures. Its value is its difference from r²SCAN on 5×5, added to r²SCAN's. Taking that on 4×4 instead moves the energies and shifts that are given by up to 0.02 eV. For 4 of HSE06's sites our DFT code warned that a state with a gap or unpaired electrons might lie lower, which wasn't pursued. Band edges are the bulk crystal's in the same functional, placed in the cell by the potential at its atoms. For the lower density, each region's lowest site, and any undistorted rival of a distorted one, were relaxed again by r²SCAN in a wider cell, with spin where they had it and values on 3×3. So were other listed sites of the main sites' sort, lowest first, for as long as the small cell put one over 0.1 eV under the wider cell's lowest so far, but for any that our test marks as bonding across the cell. The meshes leave a change of under about 0.03 eV between the densities unresolved. A site has spin only where a moment is given. Nothing has spin–orbit coupling.", "check_against_measurements": "Too few measurements were found to check this method on compounds: r²SCAN missed 5 measured shifts of the barrier, all but one by hydrogen at an unknown density, by 0.06 eV (root mean square), against 0.14 eV for guessing no change. At contacts on Si and Ge the same method failed its checks of both segregation energies and shifts. No measurement tested a segregation or partition energy at a contact on a compound, which site is lowest, the barriers themselves, or any value in HSE06 or at the lower density.", "numerical_checks": "In 24 cases at contacts, r²SCAN single points in VASP came within 0.08 eV of our DFT code's for one segregation energy each and any shift, and a finer k-mesh moved those by up to 0.04 eV. A longer search found no lower site for that energy but for a form of Se in Si that only a dense sheet can take. A slab thinner by a fifth moved four dopants' energies at one contact by up to 0.07 eV from the semiconductor's interior and 0.13 eV from the metal's.", "limits": "This is one ordered interface at 0 K, with one dopant atom in each cell. It has no steps, dislocations, vacancies, clusters or second phases, which can dominate a real sample, and nothing tests whether so much of the dopant would dissolve.", "interface": "Calculated figures here are r²SCAN's, unless another method is named. TiC (rock salt, space group Fm-3m, with a = 4.33 Å before straining) is laid with its (111) face on 4H-SiC(0001), and its [−1 0 1] direction along the semiconductor's [1 1 −2 0]. The semiconductor has r²SCAN's own lattice, and the contact is strained to fit it, by +0.6% both along that direction and across it. That leaves it under a mean tension of 2.2 GPa, which a relaxed film lacks. That stress lowers a dopant's energy inside the contact by about 0.07 eV for each 5 Å³ that it adds, and does the opposite for one that shrinks the crystal. This orientation was picked because it fits a small cell, and needn't be the one in which a real film grows. The 4H-SiC ends in a plane of 4 Si. The next plane has 4 Ti, and the one over it 4 C. The bonds from the semiconductor to the contact, up to 1.2 times the sum of the covalent radii, are 12 Si–Ti of 2.71 Å and 4 C–Ti of 2.68 Å. The slab has 23 Å of the semiconductor under 16 Å of the contact. The contact's far face is held on the strained crystal's sites, and is bare. Hydrogen closes every bond of the semiconductor's far face. A thick or doped crystal would screen the semiconductor's polarisation, but this slab doesn't, so an electron's energy falls by 0.025 eV for each Å of depth. The learned potential PET-MAD searched over where the contact begins and how the two lie, and r²SCAN relaxed 3 of its lowest structures. The lowest of those was taken, with chemical potentials in the middle of their range. Short anneals with that potential then found no lower arrangement of the same atoms. The search may have missed a lower structure, and kept only abrupt ones, so any mixing or further reaction of the two crystals is left out. The structure wasn't compared with a measured one.", "definitions": "The segregation energy is that of the cell with S on the lowest site found at the interface, less that with it on the lowest found in one side's interior, both in place of C. It is negative where the dopant prefers the interface, which reaches from about 4.4 Å under the boundary to 4.1 Å over it. The boundary is the height at which 4H-SiC, below, meets TiC. The energies in sites count from that lowest site at the interface. Every cell is neutral and has one dopant, so in an interior too the dopants form a sheet. Its carriers can pass to the other side, 1 to 2 nm away, so that reference isn't a bulk crystal's at a set Fermi level. The shift is the doped cell's barrier for electrons less the clean cell's, from the electrostatic potential at the deep atoms of each side, so that it includes any band bending in the first 1 to 2 nm. The barrier for holes changes by as much the other way. A barrier lies between the Fermi level and a band edge of bulk 4H-SiC, and is negative where the Fermi level is in that band. It wasn't tried in place of Si or Ti or as an interstitial, where it may lie lower.", "warnings": ["Some of these results are doubtful; see the notes after them."], "dopant_density_in_1e14_per_cm2": 3.05, "segregation_energy_eV": {"from the interior of 4H-SiC": {"r2SCAN": -3.27, "HSE06": -3.28}, "from the interior of TiC": {"r2SCAN": 0.18, "HSE06": 0.18}}, "electron_barrier_shift_eV": {"r2SCAN": -0.1, "HSE06": -0.1}, "lowest_site_at_the_interface": {"relaxed_in": "r2SCAN", "place": "the second atomic layer of TiC", "sort": "in place of C", "height_over_the_boundary_A": 2.1, "neighbours": "6 Ti at 2.26 to 2.33 Å", "replaces_atom": 62}, "partition_energy_eV": {"inside TiC less inside 4H-SiC": {"r2SCAN": -3.45, "HSE06": -3.46}}, "barriers_eV": {"r2SCAN": {"clean": {"for electrons": 1.07, "for holes": 1.53}, "doped": {"for electrons": 0.97, "for holes": 1.63}}, "HSE06": {"clean": {"for electrons": 1.27, "for holes": 1.87}, "doped": {"for electrons": 1.17, "for holes": 1.97}}}, "at_a_lower_density_in_r2SCAN": {"dopant_density_in_1e14_per_cm2": 0.76, "segregation_energy_eV": {"from the interior of 4H-SiC": -4.47, "from the interior of TiC": 0.25}, "electron_barrier_shift_eV": 0.0, "neighbours_at_the_interface": "6 Ti at 2.27 to 2.34 Å"}, "sites": [{"relaxed_in": "r2SCAN", "place": "the interior of 4H-SiC", "sort": "in place of C", "height_over_the_boundary_A": -14.2, "neighbours": "4 Si at 2.15 to 2.30 Å", "replaces_atom": 37, "counts_as_the_interface": false, "energy_eV": {"r2SCAN": 3.27, "HSE06": 3.28}, "raises_the_upper_ends_levels_against_the_lowers_by_eV": {"r2SCAN": 0.52}}, {"relaxed_in": "r2SCAN", "place": "the interior of 4H-SiC", "sort": "in place of C", "height_over_the_boundary_A": -11.7, "neighbours": "4 Si at 2.15 to 2.30 Å", "replaces_atom": 39, "counts_as_the_interface": false, "energy_eV": {"r2SCAN": 3.38}, "raises_the_upper_ends_levels_against_the_lowers_by_eV": {"r2SCAN": 0.35}}, {"relaxed_in": "r2SCAN", "place": "the sixth atomic layer of 4H-SiC", "sort": "in place of C", "height_over_the_boundary_A": -6.6, "neighbours": "4 Si at 2.15 to 2.30 Å", "replaces_atom": 43, "counts_as_the_interface": false, "energy_eV": {"r2SCAN": 3.35}, "raises_the_upper_ends_levels_against_the_lowers_by_eV": {"r2SCAN": 0.48}}, {"relaxed_in": "r2SCAN", "place": "the fourth atomic layer of 4H-SiC", "sort": "in place of C", "height_over_the_boundary_A": -4.0, "neighbours": "4 Si at 2.18 to 2.29 Å", "replaces_atom": 45, "counts_as_the_interface": true, "energy_eV": {"r2SCAN": 3.33, "HSE06": 3.36}, "electron_barrier_shift_eV": {"r2SCAN": -0.43, "HSE06": -0.34}}, {"relaxed_in": "r2SCAN", "place": "the second atomic layer of 4H-SiC", "sort": "in place of C", "height_over_the_boundary_A": -1.7, "neighbours": "4 Si at 2.13 to 2.20 Å and 1 Ti at 3.00 Å", "replaces_atom": 47, "counts_as_the_interface": true, "energy_eV": {"r2SCAN": 2.21}, "electron_barrier_shift_eV": {"r2SCAN": -0.73}}, {"relaxed_in": "r2SCAN", "place": "the second atomic layer of TiC", "sort": "in place of C", "height_over_the_boundary_A": 2.1, "neighbours": "6 Ti at 2.26 to 2.33 Å", "replaces_atom": 62, "counts_as_the_interface": true, "energy_eV": {"r2SCAN": 0.0, "HSE06": 0.0}, "electron_barrier_shift_eV": {"r2SCAN": -0.1, "HSE06": -0.1}}, {"relaxed_in": "r2SCAN", "place": "the interior of TiC", "sort": "in place of C", "height_over_the_boundary_A": 9.6, "neighbours": "6 Ti at 2.31 to 2.32 Å", "replaces_atom": 113, "counts_as_the_interface": false, "energy_eV": {"r2SCAN": -0.18, "HSE06": -0.18}, "raises_the_upper_ends_levels_against_the_lowers_by_eV": {"r2SCAN": -0.13}}], "change_in_an_electrons_potential_energy": {"about": "In r²SCAN, with the dopant on that lowest site: the median over the other atoms in slices of 4 Å, against the deep atoms of 4H-SiC.", "height_over_the_boundary_A": [-24, -22, -18, -14, -10, -6, -2, 2, 6, 10, 14, 17], "eV": [0.01, 0.0, 0.0, 0.0, 0.0, 0.0, -0.02, -0.1, -0.05, 0.09, 0.12, 0.11]}, "structures": {"about": "Cartesian positions in Å, both relaxed in r²SCAN. The doped one has the lowest site at the interface, and began from PET-MAD's relaxed structure. Atoms count from 1.", "cell": [[6.1552, 0.0, 0.0], [-3.0776, 5.3306, 0.0], [0.0, 0.0, 55.4776]], "boundary_z": 31.88, "held_atoms": [1, 2, 9, 10, 17, 18, 25, 26, 33, 34, 35, 36, 118, 119, 125, 126, 132, 133, 139, 140], "clean": ["C -0.002 3.590 7.600", "Si 1.537 4.479 8.190", "C 1.535 4.480 10.076", "Si -0.004 0.038 10.712", "C -0.007 0.039 12.604", "Si 1.532 4.482 13.233", "C 1.530 4.483 15.118", "Si -0.009 3.595 15.754", "C 1.537 0.925 7.600", "Si 3.076 1.813 8.190", "C 3.074 1.815 10.076", "Si -1.543 2.703 10.712", "C -1.545 2.705 12.604", "Si 3.071 1.816 13.233", "C 3.069 1.817 15.118", "Si 1.530 0.929 15.754", "C 3.076 3.590 7.600", "Si -1.540 4.479 8.190", "C -1.543 4.480 10.076", "Si 3.073 0.038 10.712", "C 3.071 0.039 12.604", "Si -1.546 4.482 13.233", "C -1.548 4.483 15.118", "Si 3.068 3.595 15.754", "C 4.615 0.925 7.600", "Si -0.002 1.813 8.190", "C -0.004 1.815 10.076", "Si 1.535 2.703 10.712", "C 1.532 2.704 12.604", "Si -0.007 1.816 13.233", "C -0.009 1.817 15.118", "Si 4.607 0.929 15.754", "H -0.002 3.590 6.500", "H 1.537 0.925 6.500", "H 3.076 3.590 6.500", "H 4.615 0.925 6.500", "C -0.011 3.596 17.646", "Si 1.527 4.484 18.274", "C 1.525 4.486 20.159", "Si -0.014 0.044 20.794", "C -0.017 0.045 22.686", "Si 1.522 4.487 23.314", "C 1.520 4.489 25.199", "Si -0.019 3.600 25.834", "C -0.022 3.602 27.727", "Si 1.516 4.491 28.352", "C 1.513 4.492 30.229", "Si -0.026 0.050 30.871", "C 4.605 0.930 17.646", "Si -0.012 1.819 18.274", "C -0.014 1.820 20.159", "Si 1.524 2.709 20.794", "C 1.522 2.710 22.686", "Si -0.017 1.822 23.314", "C -0.019 1.823 25.199", "Si 4.597 0.935 25.834", "C 4.594 0.937 27.727", "Si -0.022 1.825 28.352", "C -0.026 1.827 30.229", "Si 1.513 2.716 30.870", "Ti 1.511 4.494 32.909", "C 3.049 3.606 34.034", "Ti 3.048 0.053 35.343", "C 1.510 4.494 36.546", "Ti 1.509 0.941 37.797", "Ti -0.028 1.828 32.909", "C 1.510 0.940 34.034", "Ti -1.568 2.718 35.343", "C -0.029 1.829 36.546", "Ti 3.048 3.606 37.797", "C 3.066 3.596 17.646", "Si -1.551 4.484 18.274", "C -1.553 4.486 20.159", "Si 3.063 0.044 20.794", "C 3.061 0.045 22.686", "Si -1.556 4.487 23.314", "C -1.558 4.489 25.199", "Si 3.058 3.600 25.834", "C 3.056 3.602 27.727", "Si -1.561 4.491 28.352", "C -1.564 4.492 30.229", "Si 3.052 0.051 30.871", "C 1.527 0.930 17.646", "Si 3.066 1.819 18.274", "C 3.064 1.820 20.159", "Si -1.553 2.709 20.794", "C -1.556 2.710 22.686", "Si 3.061 1.822 23.314", "C 3.058 1.823 25.199", "Si 1.519 0.935 25.834", "C 1.517 0.937 27.727", "Si 3.055 1.825 28.352", "C 3.052 1.827 30.229", "Si -1.565 2.716 30.870", "Ti -1.567 4.494 32.909", "C -0.029 3.606 34.034", "Ti -0.030 0.053 35.343", "C -1.568 4.494 36.546", "Ti 4.587 0.941 37.797", "Ti 3.050 1.828 32.909", "C 4.588 0.940 34.034", "Ti 1.509 2.718 35.343", "C 3.049 1.829 36.546", "Ti -0.030 3.606 37.797", "C 1.513 2.716 39.039", "Ti -1.564 4.492 40.267", "C 3.052 0.050 39.039", "Ti -0.025 1.827 40.267", "C -1.565 2.716 39.039", "Ti 1.514 4.492 40.267", "C -0.026 0.051 39.038", "Ti 3.053 1.827 40.267", "C -0.021 3.601 41.528", "Ti -0.016 0.044 42.747", "C -1.553 4.486 44.020", "Ti 4.611 0.927 45.234", "C -0.009 0.040 46.515", "Ti 3.076 1.813 47.732", "C 4.615 0.924 48.978", "C 1.518 0.936 41.528", "Ti -1.554 2.710 42.747", "C -0.014 1.820 44.020", "Ti 3.073 3.592 45.234", "C -1.547 2.706 46.515", "Ti 1.538 4.478 47.732", "C 3.077 3.590 48.978", "C 3.057 3.601 41.528", "Ti 3.062 0.044 42.747", "C 1.525 4.486 44.020", "Ti 1.534 0.927 45.234", "C 3.069 0.040 46.515", "Ti -0.001 1.813 47.732", "C 1.538 0.924 48.978", "C 4.596 0.936 41.528", "Ti 1.523 2.710 42.747", "C 3.064 1.820 44.020", "Ti -0.005 3.592 45.234", "C 1.530 2.706 46.515", "Ti -1.540 4.478 47.732", "C -0.001 3.590 48.978"], "doped": ["C -0.002 3.590 7.472", "Si 1.537 4.479 8.062", "C 1.536 4.480 9.946", "Si -0.003 0.038 10.581", "C -0.005 0.039 12.471", "Si 1.534 4.481 13.098", "C 1.532 4.482 14.982", "Si -0.007 3.594 15.616", "C 1.537 0.925 7.471", "Si 3.076 1.813 8.062", "C 3.074 1.814 9.946", "Si -1.542 2.703 10.580", "C -1.544 2.704 12.471", "Si 3.073 1.816 13.098", "C 3.071 1.817 14.982", "Si 1.532 0.929 15.616", "C 3.076 3.590 7.471", "Si -1.540 4.479 8.062", "C -1.542 4.480 9.946", "Si 3.074 0.038 10.581", "C 3.073 0.039 12.471", "Si -1.544 4.481 13.098", "C -1.545 4.482 14.982", "Si 3.071 3.594 15.616", "C 4.615 0.925 7.472", "Si -0.002 1.813 8.062", "C -0.003 1.814 9.946", "Si 1.535 2.703 10.580", "C 1.534 2.704 12.471", "Si -0.005 1.816 13.098", "C -0.006 1.817 14.982", "Si 4.610 0.929 15.616", "H -0.002 3.590 6.372", "H 1.537 0.925 6.371", "H 3.076 3.590 6.371", "H 4.615 0.925 6.372", "C -0.008 3.595 17.506", "Si 1.531 4.483 18.133", "C 1.529 4.484 20.017", "Si -0.010 0.042 20.651", "C -0.011 0.043 22.542", "Si 1.528 4.485 23.168", "C 1.527 4.485 25.052", "Si -0.012 3.598 25.687", "C -0.013 3.599 27.579", "Si 1.528 4.484 28.207", "C 1.532 4.481 30.087", "Si -0.015 0.063 30.731", "C 4.609 0.929 17.506", "Si -0.008 1.818 18.133", "C -0.009 1.819 20.017", "Si 1.529 2.707 20.651", "C 1.528 2.708 22.542", "Si -0.011 1.819 23.169", "C -0.012 1.820 25.054", "Si 4.603 0.931 25.687", "C 4.601 0.931 27.579", "Si -0.014 1.820 28.194", "C -0.015 1.821 30.060", "Si 1.507 2.700 30.731", "Ti 1.404 4.553 32.715", "S 3.061 3.597 33.913", "Ti 3.059 0.043 35.277", "C 1.519 4.487 36.522", "Ti 1.529 0.927 37.784", "Ti -0.017 1.820 32.826", "C 1.514 0.936 33.976", "Ti -1.496 2.674 35.327", "C -0.017 1.819 36.551", "Ti 3.060 3.597 37.775", "C 3.070 3.595 17.506", "Si -1.547 4.483 18.133", "C -1.548 4.484 20.017", "Si 3.068 0.042 20.651", "C 3.067 0.043 22.541", "Si -1.550 4.485 23.168", "C -1.551 4.485 25.052", "Si 3.065 3.597 25.687", "C 3.064 3.597 27.578", "Si -1.555 4.484 28.208", "C -1.562 4.481 30.088", "Si 3.063 0.044 30.683", "C 1.531 0.929 17.506", "Si 3.070 1.818 18.133", "C 3.068 1.819 20.017", "Si -1.548 2.707 20.651", "C -1.550 2.708 22.542", "Si 3.067 1.819 23.168", "C 3.065 1.820 25.052", "Si 1.528 0.931 25.687", "C 1.527 0.931 27.579", "Si 3.064 1.823 28.208", "C 3.063 1.830 30.088", "Si -1.538 2.700 30.732", "Ti -1.439 4.552 32.713", "C -0.018 3.588 33.975", "Ti -0.019 0.114 35.327", "C -1.553 4.487 36.519", "Ti 4.589 0.926 37.785", "Ti 3.062 1.685 32.713", "C 4.607 0.936 33.975", "Ti 1.460 2.673 35.327", "C 3.059 1.816 36.519", "Ti -0.017 3.608 37.785", "C 1.523 2.708 39.024", "Ti -1.555 4.483 40.263", "C 3.062 0.042 39.028", "Ti -0.015 1.818 40.262", "C -1.555 2.708 39.026", "Ti 1.525 4.483 40.263", "C -0.016 0.042 39.024", "Ti 3.063 1.821 40.263", "C -0.013 3.595 41.519", "Ti -0.009 0.040 42.748", "C -1.548 4.481 44.014", "Ti 4.613 0.925 45.236", "C -0.006 0.039 46.511", "Ti 3.076 1.813 47.732", "C 4.615 0.925 48.978", "C 1.526 0.929 41.520", "Ti -1.548 2.705 42.748", "C -0.009 1.816 44.016", "Ti 3.074 3.590 45.236", "C -1.545 2.704 46.513", "Ti 1.538 4.478 47.732", "C 3.077 3.590 48.978", "C 3.065 3.594 41.521", "Ti 3.068 0.039 42.748", "C 1.530 4.482 44.016", "Ti 1.535 0.925 45.236", "C 3.071 0.038 46.512", "Ti -0.001 1.813 47.732", "C 1.538 0.925 48.978", "C 4.603 0.929 41.519", "Ti 1.529 2.704 42.748", "C 3.069 1.817 44.014", "Ti -0.003 3.590 45.235", "C 1.533 2.703 46.511", "Ti -1.540 4.478 47.732", "C -0.001 3.590 48.978"]}, "notes_on_the_results": {"warnings": ["Inside 4H-SiC, the listed site with S in place of C and an r²SCAN energy of +3.38 eV is lower in energy than the main one in the wider cell, and the lower density's values take it. In r²SCAN both have higher energies there than in the small cell, the main site by 1.3 eV and the other by 1.0 eV, so their low energies in the small cell may be only the dense sheet's.", "The clean cell has a built-in field, so its band edges are followed to the boundary, and in r²SCAN its barriers change by 0.02 eV for each Å by which that is placed differently.", "In r²SCAN the segregation energy from 4H-SiC changes by −1.20 eV at the lower density, so the main value isn't a lone dopant's.", "In r²SCAN S lies lower inside TiC than on any site that was found at the interface."]}, "run_times": ["r²SCAN relaxation in our DFT code, 13 runs (140 atoms): 132 to 426 s each on 16 vCPUs (AMD EPYC, Intel Xeon).", "search of the dopant's sites with the learned potential PET-MAD (140 atoms): 257 s on 16 vCPUs (AMD EPYC).", "r²SCAN single point in our DFT code, 22 runs (140 atoms): 86 to 662 s each on 16 vCPUs (AMD EPYC, Intel Xeon).", "HSE06 single point in our DFT code, 10 runs (140 atoms): 243 to 479 s each on 32 vCPUs (AMD EPYC).", "r²SCAN relaxation in our DFT code, 4 runs (560 atoms): 192 to 1,040 s each on 32 vCPUs (AMD EPYC).", "r²SCAN single point in our DFT code, 4 runs (560 atoms): 202 to 1,181 s each on 32 vCPUs (AMD EPYC).", "r²SCAN relaxation in our DFT code (560 atoms): 444 s on 60 vCPUs (Intel Xeon).", "r²SCAN single point in our DFT code (560 atoms): 954 s on 60 vCPUs (Intel Xeon).", "r²SCAN band edges of a bulk crystal in our DFT code, 2 runs (8 atoms): 7 s each on 16 vCPUs (AMD EPYC).", "HSE06 band edges of a bulk crystal in our DFT code (8 atoms): 13 s on 16 vCPUs (AMD EPYC)."]}